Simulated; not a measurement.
{"formula": "SnS", "space_group": "Pnma", "property": "the electronic and static permittivities, Born charges and optical vibrations at Γ", "method": {"name": "the dielectric response, starting from the crystal as relaxed in r²SCAN+D3", "program": "our DFT code", "run_in": "r²SCAN+D3", "as_run": ["Our DFT code calculated the response to a field and the vibrations at Γ by perturbation theory in r²SCAN+D3, for the relaxed crystal. The k-mesh may be coarse for the vibrations. It wasn't refined further, since a small error in their forces would change the static permittivity by under 4%."], "by_quantity": ["birefringence: r²SCAN+D3, of the electrons alone, at long wavelengths; in size", "refractive index: r²SCAN+D3, of the electrons alone, at long wavelengths"], "in_general": "Perturbation theory gives the electronic permittivity and, except in most magnets, the Born charges. Where it can't take the ground state's functional, another stands in. Harmonic vibrations give the ions' part. Against measurements, r²SCAN's electronic permittivity was typically 5% off (HSE06's 2%), at worst 31% high or 66% low, and the top frequency 3%. Across 120 crystals, r²SCAN's static permittivity was typically 4% off below 20, and 21% above. Our DFT code gives the electrons' response and force constants. A repeat uses VASP. Our own scripts take slopes where runs give only forces or Berry phases, impose symmetry and sum rules, find the modes, and apply Gonze and Lee's formulas.", "caveats": ["In our tests r²SCAN's ε∞ was 7% above measurement in GaAs, but 29% in Cu₂O, whose band edge has d states."]}, "caution": "Some of these results are doubtful; see the notes after them.", "structure": {"cell": {"a": 11.165, "b": 3.949, "c": 4.458}, "sites": [["Sn", "4c", 0.1185, 0.25, 0.1303], ["S", "4c", 0.35, 0.25, 0.0148]], "relaxed_in": "r²SCAN+D3", "starting_structure": "a measured one from the Crystallography Open Database"}, "values": {"electronic_permittivity": 12.35, "static_permittivity": 27.0, "refractive_index": 3.514, "birefringence": 0.275, "lowest_optical_vibration_at_Γ_in_cm⁻¹": 42, "highest_vibration_at_Γ_without_the_longitudinal_shift_in_cm⁻¹": 294, "highest_vibration_at_Γ_with_the_longitudinal_shift_in_cm⁻¹": 294}, "notes_on_the_results": {"notes": ["Our DFT code calculated the response to a field and the vibrations at Γ by perturbation theory in r²SCAN+D3, for the relaxed crystal. The k-mesh may be coarse for the vibrations. It wasn't refined further, since a small error in their forces would change the static permittivity by under 4%.", "Electronic permittivity ε∞, with the ions held: 12.55 along a, 13.21 along b and 11.29 along c, with a mean of 12.35. Well below the gap and above the vibrations, the mean gives a refractive index of 3.514, and the birefringence is 0.275. Light that passes straight through the layers has indices of 3.360 and 3.635, which differ by 0.275. In r²SCAN+D3, whose gaps are usually too narrow, the least direct gap is only 1.31 eV, so the index and the figures that follow from it may be too large. In our tests r²SCAN's ε∞ was 7% above measurement in GaAs, but 29% in Cu₂O, whose band edge has d states.", "Born charges in e, as means over directions: Sn +3.45 (principal values +2.95, +3.69 and +3.73), S −3.45 (principal values −4.13, −3.69 and −2.55).", "Static permittivity, with the ions free and the cell held: 27.1 along a, 31.6 along b and 22.4 along c, with a mean of 27.0. For a field straight across the layers it is 27.1. Of the 14.7 that the ions add to the mean, 6.12 comes from the vibration at 171 cm⁻¹ (kinetic energy 79% S and 21% Sn), 4.34 from that at 192 cm⁻¹ (79% S and 21% Sn) and 1.39 from that at 198 cm⁻¹ (72% S and 28% Sn). The lowest vibration that adds 0.1 or more is at 76 cm⁻¹ (89% Sn and 11% S), and adds 0.17. The polar vibrations' mean frequency, weighted by what each adds and taken over inverse squares, is 166 cm⁻¹.", "Optical vibrations at Γ, without the longitudinal shift, run from 42 to 294 cm⁻¹, and number 21. The lowest one's kinetic energy is 85% Sn and 15% S, and the highest one's 82% S and 18% Sn. With the field that a long polar wave brings, the polar vibrations reach 288 cm⁻¹ at most, so the highest frequency is still the 294 of one that isn't polar."], "on_the_method": {"caveats": ["In r²SCAN+D3, whose gaps are usually too narrow, the least direct gap is only 1.31 eV, so the index and the figures that follow from it may be too large."]}}, "run_times": {"this_calculation": ["Our DFT code, r²SCAN+D3 DFPT Γ-point phonons, permittivity and Born charges with their ground state (8 atoms, 120 k-points, 1,024-point non-uniform k-mesh for the field's response in a reduced basis): 7.5 min on 16 vCPUs (AMD EPYC)."]}}